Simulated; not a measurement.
{"formula": "CdNiCl5", "space_group": "C2/c", "property": "orbital make-up of the electronic states", "method": {"name": "r²SCAN+U (U = 2.4 eV on Ni), with Löwdin's projections of the states", "program": "our DFT code", "known_error": "In our tests on eleven compounds of Cr to Ni, VASP's U, which acts on other orbitals than our DFT code's, gave the d states 1 to 9 points more of the valence edge, in one made the lowest empty state another band's, and moved the d states' centre up by up to 0.4 eV and the anion's p down by up to 0.6 in the five where those were compared, while another choice of orbitals often changes a share by 10 to 60% of itself."}, "notes": ["Our DFT code projects the states on free atoms' orbitals, made orthogonal by Löwdin's method, and our own script averages over energy, so counts and shares are approximate.", "A shell's centre is the mean energy of the middle 80% of its filled states, over all its element's atoms, and its marks are the means around their 10% and 90% points. Its count includes its share of the bonds, so a formally empty shell has one too.", "In our tests against measurement (in arXiv:1505.05245 and arXiv:2007.11150), r²SCAN put the d states of Zn and Cd 1.6 to 3.2 eV too high.", "Energies are from the valence-band top, and states are counted down to −12 eV, or −17 for Cd 4d and Cl 3p. A shell may have gaps between its marks, so its centre is a mean and needn't be a level. Weight in a distant band can pull a mark far out, and the centre too.", "The U lowers the filled states of the shell that it acts on and raises the empty ones, so these figures depend on its size.", "The shares of the highest filled and the lowest empty state are means over any states that are degenerate with them. Those within 0.3 eV can differ, since a flatter band nearby can outweigh that state.", "The rest of the states lies in shells that aren't named, such as most elements' outer s, or in no orbital, as between the atoms. Most metals' empty p shells aren't projected on, so their neighbours' counts and shares take in part of that weight.", "The remaining notes are on the crystal's structure and ground state.", "In our tests on five chlorides and bromides, the gap in r²SCAN with a U was up to 1.5 eV too narrow.", "r²SCAN+U can choose the wrong magnetic order, or give one to a crystal that really has none."], "caution": "The crystal's structure or ground state is in some doubt; see the notes after the results.", "values": {"filled_shells": {"Cd 4d": {"electrons_per_atom": 10.0, "centre_eV": -6.81, "lower_mark_eV": -6.9, "upper_mark_eV": -6.3}, "Ni 3d": {"electrons_per_atom": 8.2, "centre_eV": -3.48, "lower_mark_eV": -4.8, "upper_mark_eV": -1.4}, "Cl 3p": {"electrons_per_atom": 5.5, "centre_eV": -1.72, "lower_mark_eV": -4.0, "upper_mark_eV": -0.3}}, "shares_within_0.3_eV_of_the_valence_band_top_percent": {"Cl 3p": 96, "Cd 4d": 2, "Ni 3d": 2, "the rest": 1}, "shares_within_0.3_eV_of_the_conduction_band_bottom_percent": {"Cl 3p": 72, "Ni 3d": 26, "the rest": 2}, "shares_of_the_highest_filled_state_percent": {"Cl 3p": 98, "Cd 4d": 1, "Ni 3d": 1}, "shares_of_the_lowest_empty_state_percent": {"Cl 3p": 67, "Ni 3d": 30, "the rest": 3}}, "structure": {"cell": {"a": 9.161, "b": 8.317, "c": 9.309, "beta": 110.17}, "sites": [["Cd", "4e", 0, 0.0549, 0.25], ["Ni", "4c", 0.25, 0.25, 0], ["Cl", "4e", 0, 0.7504, 0.25], ["Cl", "8f", 0.1021, 0.3009, 0.1395], ["Cl", "8f", 0.2156, -0.0132, 0.0186]], "relaxed_in": "r²SCAN+U (U = 2.4 eV on Ni)", "starting_structure": "a calculated one from the Alexandria database"}, "ground_state": {"method": "r²SCAN+U", "program": "our DFT code", "energy_above_hull_meV_per_atom": 153, "magnetic_order": "antiferromagnetic"}, "notes_on_the_results": {"notes": ["The remaining notes are on the crystal's structure and ground state.", "The electrons with a U may settle in several states, and this is the lowest that a search found in this cell."]}, "run_times": {"this_property": ["Our DFT code, r²SCAN+U single point with density of states (14 atoms, 100 k-points, 700-point k-mesh for the density of states, spin-polarised): 83 s on 16 vCPUs (AMD EPYC)."]}}